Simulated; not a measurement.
{"step": "MoO2Cl2* + SiCl3* → MoO2Cl* + SiCl4*", "face": "tetragonal MoSi₂(110)", "about": "Part of a network of reactions for the thermal atomic layer deposition of MoSi2 on itself. The slab was cut from the crystal at rev-vdW-DF2's lattice (a = 3.215, c = 7.867 Å), and is 6.8 Å thick, with its lowest 50% of atoms held and Mo and Si outermost. In rev-vdW-DF2 its surface energy is 8% above that of the lowest face that was tried, (112), at chemical potentials midway between those of the film's equilibria with its two neighbouring solids. In rev-vdW-DF2's tests of this slab with Cl, CO and an adatom, a finer k-mesh than the energies' moved an energy of adsorption by up to 0.005 eV (0.2%), a wider cell (where the site was the same) by 0.007 eV (0.3%), and more held layers by 0.04 eV (2.1%), where the percentages are of those energies' mean size. The film is taken to be this form of the crystal, though it may grow in another, or be amorphous.", "method": "Plane-wave PAW DFT in our DFT code. rev-vdW-DF2 made the structures and vibrations, from starts that learned potentials proposed, and r²SCAN+rVV10, optB88-vdW and RPBE are single points on those structures. optB88-vdW is close kin to rev-vdW-DF2, so their agreement shows little, and RPBE has no dispersion, so it binds large fragments too weakly. A star marks what is adsorbed. Each fragment is alone in its cell on a clean face, where a film that grows is crowded and rough. Energies are electronic, with no zero-point energy unless they say so. The slab is Mo28Si56, with its lowest 42 atoms held, in a cell of 1.25 nm² by 25 Å, with a dipole correction. Its k-mesh is 2×2 shifted for structures and 3×3 for energies, which are extrapolated from a Gaussian smearing of 0.2 eV. Each energy had a search for lower electronic states. rev-vdW-DF2's also tested for a magnet, and the other methods have spin only where it found one. Wavenumbers are with the slab held still, so by the reduced mass the stretch of a bond to one of its atoms is too low, by up to about half where that atom is much the lighter. Reactants and products are each at their lowest found, and apart, from runs that aren't among those timed here. For a metal complex that any cycle doses, a whole silane, H2, O2, O3 and N2O, that is only among the forms in which it lands from the gas. Atoms count as bonded within 1.22 times the sum of their covalent radii plus 0.1 Å, and hollows of different stacking aren't told apart.", "search": "The learned potential PET-MAD began 18 scans and 40 guesses with the bonds half made, and refined the lowest, which it also tried at 24 other places. Another learned potential climbed from 32 copies of the lowest tops. DFT tried 2 of the lowest paths, and a lower one may exist. Moves between sites and conformers are taken to be faster than the step. One calculator jumped between all these structures, which is the likely cause of any warning on its trajectory's energy.", "known_errors": ["Against 15 barriers of small molecules on Ru, Rh, Ir and NiAl, derived from measurements (three are those of functionals that match molecular beams, one of them RPBE), the mean absolute error was 0.41 eV (46% of the mean size) in rev-vdW-DF2, 0.50 (55%) in r²SCAN+rVV10, 0.35 (39%) in optB88-vdW and 0.16 (18%) in RPBE. On average rev-vdW-DF2 put the 7 from the gas 0.56 eV (77%) too low, the 5 splittings on the surface 0.29 eV (31%) too low and the 3 recombinations 0.28 eV (22%) too high. In rev-vdW-DF2, 29 differences between them of over 0.2 eV (0.87 on average) were 58% off, and 86% had the right sign. So rev-vdW-DF2 missed our pass mark (0.2 eV and 25%, with differences under 50% off and 85% right in sign). RPBE met it. Trends between faces are barely tested. No measured case had a halogen, a precursor or a large ligand, or was on Mo or a silicide.", "In all 26 whole reactions that were checked against tabulated enthalpies (of metal halides, carbonyls and RuO₄), all four methods put the way from the gaseous precursor to the film too far uphill, by a mean 1.6 to 1.9 eV a molecule (47% to 57% of the mean size). Their spread doesn't show this error, and how it's shared among the steps is unknown.", "A random 162 steps were searched again on PET-MAD alone, about three times as hard and from another seed. In rev-vdW-DF2 its top was over 0.1 eV lower (about 14% of a typical barrier) in 24, and that much higher in 11. Only 10 of the lower ones were converged saddles that lead to the products, and those were at most 0.5 eV lower.", "As a test of the program alone, VASP made r²SCAN+rVV10 single points on the same structures for 1099 steps of smaller fragments without spin. Its barriers differed from our DFT code's by a mean 0.004 eV (0.6% of their mean size), and by at most 0.03."], "outcome": "The top is a saddle that was converged on DFT's forces, with a negative curvature along its mode. DFT relaxations from its two sides gave the structures before and after it. Those could stop at 0.05 eV/Å, so either may be a shelf and no true minimum.", "top_above_the_reactants_eV": {"rev-vdW-DF2": 0.78, "r²SCAN+rVV10": 0.86, "optB88-vdW": 0.73, "RPBE": 0.67, "range": "0.19 eV, 25% of their mean size (0.13 eV without RPBE)"}, "reaction_energy_eV": {"rev-vdW-DF2": 0.53, "r²SCAN+rVV10": 0.62, "optB88-vdW": 0.53, "RPBE": 0.43, "range": "0.19 eV, 36% of their mean size (0.09 eV without RPBE)", "signs": "agree"}, "rates": {"about": "By transition-state theory, at kT/h over the highest in free energy of the top and the two sides, with no tunnelling, diffusion or count of equivalent paths. Where two fragments meet, a constant is per site, and is to be multiplied by both coverages. The adsorbate's atoms vibrate harmonically on a rigid slab, with imaginary modes and those under 50 cm⁻¹ raised to that, which understates the entropy of what is loosely bound.", "°C": [200, 300, 400], "forward": {"rev-vdW-DF2_zero_point_change_to_the_top_eV": -0.01, "rev-vdW-DF2_prefactor_over_the_top_at_300_°C_per_s": "1.6e+13", "log10_rate_constant_per_s": {"rev-vdW-DF2": [5.0, 6.5, 7.5], "r²SCAN+rVV10": [4.2, 5.8, 6.9], "optB88-vdW": [5.5, 6.9, 7.8], "RPBE": [6.2, 7.4, 8.3], "range": [2.0, 1.6, 1.4], "range_without_RPBE": [1.3, 1.1, 0.9]}}, "backward": {"rev-vdW-DF2_zero_point_change_to_the_top_eV": 0.01, "rev-vdW-DF2_prefactor_over_the_top_at_300_°C_per_s": "2.2e+12", "log10_rate_constant_per_s": {"rev-vdW-DF2": [9.6, 10.0, 10.4], "r²SCAN+rVV10": [9.7, 10.1, 10.5], "optB88-vdW": [10.0, 10.4, 10.7], "RPBE": [9.6, 10.1, 10.4], "range": [0.4, 0.4, 0.3], "range_without_RPBE": [0.4, 0.4, 0.3]}}}, "in_rev-vdW-DF2": {"apart": {"MoO2Cl2*": "Mo to 2 Mo and 2 Si; Cl to 1 Mo (×2); O to 1 Si; O to 1 Mo", "SiCl3*": "Cl to 1 Mo (×2); Si to 1 Mo and 1 Si", "MoO2Cl*": "Mo to 2 Mo and 2 Si; Cl to 1 Mo; O to 1 Mo (×2)", "SiCl4*": "Cl to 1 Mo (×3); Si to 1 Si"}, "along_the_path": {"before": {"eV_against_the_top_on_the_structures_mesh": -0.09, "parting_Mo1–Cl3_Å": 2.83, "forming_Cl3–Si7_Å": 3.88, "bonded": "Mo to 2 Mo and 2 Si; Cl to 1 Mo (×4); O to 1 Mo; Si to 1 Si"}, "top": {"eV_against_the_top_on_the_structures_mesh": 0.0, "parting_Mo1–Cl3_Å": 3.67, "forming_Cl3–Si7_Å": 3.26, "bonded": "Mo to 2 Mo and 2 Si; Cl to 1 Mo (×4); O to 1 Mo; Si to 1 Si"}, "after": {"eV_against_the_top_on_the_structures_mesh": -0.09, "parting_Mo1–Cl3_Å": 4.51, "forming_Cl3–Si7_Å": 2.42, "bonded": "Mo to 2 Mo and 2 Si; Cl to 1 Mo (×4); O to 1 Mo; Si to 1 Si"}}, "at_the_top": {"bonds_to_the_slab_Å": {"Mo1–Si(s)": [2.43, 2.69], "Mo1–Mo(s)": [2.87, 3.13], "Cl2–Mo(s)": [2.56], "Cl3–Mo(s)": [2.48], "O4–Mo(s)": [2.01], "Cl6–Mo(s)": [2.67], "Si7–Si(s)": [2.42], "Cl8–Mo(s)": [2.65]}, "own_bonds_Å": {"Mo1–Cl2": 2.42, "Mo1–O4": 1.87, "Mo1–O5": 1.74, "Cl6–Si7": 2.21, "Si7–Cl8": 2.21, "Si7–Cl9": 2.06}, "bader_charge_e": -1.86, "bader_charges_e": {"Mo1": 1.46, "Cl2": -0.56, "Cl3": -0.59, "O4": -0.96, "O5": -0.82, "Cl6": -0.67, "Si7": 1.64, "Cl8": -0.67, "Cl9": -0.7}, "work_function_eV": {"clean": 4.45, "with_it": 5.14}, "d_band_centre_of_the_bonded_atoms_when_clean_eV": -0.11, "largest_move_of_a_slab_atom_Å": 0.23, "wavenumbers_cm-1": "46i 57 60 65 70 80 99 102 111 122 134 142 173 180 190 190 218 238 244 271 322 344 374 424 535 643 840", "structure_Å": "Mo1 0.00 0.00 2.02; Cl2 -0.22 2.36 2.54; Cl3 -3.55 0.86 2.35; O4 -0.82 -1.68 2.05; O5 1.68 -0.25 2.41; Cl6 -7.24 4.29 2.58; Si7 -5.10 3.72 2.58; Cl8 -3.77 5.48 2.55; Cl9 -4.92 3.14 4.56; Si(s) 1.16 -0.01 -0.11; Si(s) -1.56 0.49 -0.12; Mo(s) -0.67 -2.00 0.07; Mo(s) 0.18 2.40 0.01; Mo(s) -4.07 0.89 -0.08; Mo(s) -7.52 3.96 -0.05; Si(s) -4.95 3.32 0.20; Mo(s) -3.24 5.42 -0.05"}}, "run_times": ["a search for a fragment's poses with the learned potential PET-MAD (89 atoms): 1,007 s on 16 vCPUs (Intel Xeon).", "a search for a step's saddles with the learned potential PET-MAD (93 atoms): 2,479 s on 16 vCPUs (AMD EPYC).", "rev-vdW-DF2 search for a saddle and its ends in our DFT code, with the learned potential PET-MAD choosing the steps, 2 runs (93 atoms): 858 to 1,253 s each on 16 vCPUs (Intel Xeon).", "rev-vdW-DF2 relaxation of a slab in our DFT code (84 atoms): 23 s on 16 vCPUs (AMD EPYC).", "rev-vdW-DF2 single point on a slab in our DFT code, with a search for lower electronic states, 3 runs (84 to 93 atoms): 23 to 313 s each on 16 vCPUs (AMD EPYC).", "r²SCAN+rVV10 single point on a slab in our DFT code, with a search for lower electronic states, 2 runs (84 to 93 atoms): 89 to 136 s each on 16 vCPUs (AMD EPYC).", "optB88-vdW single point on a slab in our DFT code, with a search for lower electronic states, 2 runs (84 to 93 atoms): 34 to 99 s each on 16 vCPUs (AMD EPYC, Intel Xeon).", "RPBE single point on a slab in our DFT code, with a search for lower electronic states, 2 runs (84 to 93 atoms): 29 to 37 s each on 16 vCPUs (AMD EPYC).", "searches for saddles and their ends with a learned potential, and not DFT (93 atoms): 18 s on one shared H100.", "rev-vdW-DF2 force constants of an adsorbate by finite differences in our DFT code, 2 runs (93 atoms): 577 to 724 s each on 16 vCPUs (Intel Xeon)."]}